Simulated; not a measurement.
{"formula": "LiMo3O8", "space_group": "C2/m", "property": "altermagnetism and spin splitting", "method": {"name": "r²SCAN+U (U = 2.7 eV on Mo)", "program": "dft", "known_error": "Its classing of a given order agreed with a second analysis for all 137 antiferromagnets in our tests, so it is as sure as the calculated order and structure."}, "notes": ["These values belong to the calculated collinear order, which may well not be the real one, and another order would have others.", "The remaining notes are on the crystal's structure and ground state.", "The gap in r²SCAN+U may be too narrow, but a U on Mo or W can also open a gap in a crystal that is really a metal.", "r²SCAN+U can choose the wrong magnetic order, or give one to a crystal that really has none."], "caution": "The crystal's structure or ground state is in some doubt; see the notes after the results.", "structure": {"cell": {"a": 8.811, "b": 5.821, "c": 6.436, "beta": 92.13}, "sites": [["Li", "2a", 0, 0, 0], ["Mo", "2c", 0, 0, 0.5], ["Mo", "4i", 0.3535, 0, 0.2481], ["O", "4i", 0.2338, 0, 0.4618], ["O", "4i", 0.2428, 0, 0.0239], ["O", "8j", 0.0274, 0.2468, 0.7405]], "relaxed_in": "r²SCAN+U (U = 2.7 eV on Mo)", "starting_structure": "a calculated one from the Alexandria database"}, "values": {"is_altermagnet": false, "largest_spin_moment_within_a_sphere_μB": 1.68}, "ground_state": {"method": "r²SCAN+U", "program": "dft", "energy_above_hull_meV_per_atom": 30, "magnetic_order": "antiferromagnetic"}, "notes_on_the_results": {"notes": ["In the calculated order, spins are opposed in half of the Mo1–Mo1 pairs at 5.28 Å and in all at 5.82 Å. An element's sites are numbered as they come in the structure. The real crystal's pattern can be another.", "It isn't an altermagnet, since a translation takes one spin's atoms to the other's, which makes the two spins' bands the same at every k-point. None of the orders that were searched is one.", "The remaining notes are on the crystal's structure and ground state.", "Learned potentials relaxed some other structures of this formula and put them higher, and DFT didn't calculate them, so one may still be lower."]}}